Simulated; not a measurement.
{"material": "amorphous Ta₅₁Ti₂₈Al₁₆Nb₅ oxide", "family": "optical oxide films and glasses", "design": {"base": "Ta", "second": "Al", "second_percent": 16, "third": "Ti", "third_percent": 28, "fourth": "Nb", "fourth_percent": 5}, "nominal_atomic_percent": {"Al": 5.0, "Nb": 1.56, "O": 68.75, "Ta": 15.94, "Ti": 8.75}, "method": "One cell of this glass, which learned potentials quenched from the melt and DFT then relaxed. One cell's values scatter about the glass's. Springs kept the hot anions from pairing. So fast a quench leaves more disorder than a real glass has, and the composition may really crystallise or unmix. VASP then calculated the cells in r²SCAN+rVV10 at one k-point, without spin. A cell counts as relaxed if no force is over 0.15 eV/Å. A learned potential proposes how the ions follow a strain or a field, and directions in which it slides are pinned. That can leave one cell's modulus a fifth too high. The moduli are Voigt's averages, an upper bound. Neighbours are counted within 1.32 times the cation's usual distance to its three nearest anions, and their means are over the cations. The mean bond length averages each kind of bond's median. The formation energy is from the elements' crystals and molecules, whose runs had their own cutoff and k-meshes, with no correction. The electrons' responses are plain r²SCAN's. The spectrum is of independent electrons on a finer mesh, with the empty bands raised by HSE06's shift. Tauc's line is fitted where α is 30,000 to 200,000 per cm, and no gap is given where it ends well below the cells' lowest transitions. The index is at 633 nm, from ε∞ in a finite field, with that spectrum's dispersion.", "check_against_measurements": {"summary": "Against measurements on dense films and bulk glasses of oxides and oxynitrides, this method's mean error, and its root-mean-square error in a change, were: density 1% low and 5% (45 cases); Young's modulus 18% low and 21% (29 cases); index 1% high and 3% (34 cases); dielectric constant κ 3% low and 37% (76 cases); Tauc gap 13% low and 23% (31 cases, and 1 with no value). Over amorphous materials of all sorts, they were 1% high and 2% for 50 bond lengths, and 1% high and 13% for 53 coordination numbers. No formation energy or thermal conductivity was compared.", "properties": {"density": {"bar": "met", "least_change_taken_as_resolved": "12%"}, "Young's modulus": {"bar": "missed, with an error in a change of 21% (23% among films), against a bar of 11% and 64% for predicting no change", "least_change_taken_as_resolved": "26%"}, "refractive index": {"bar": "missed, with an error in a change of 4.1% among films, against a bar of 3.5% and 19% for predicting no change", "least_change_taken_as_resolved": "7%"}, "dielectric constant κ": {"bar": "missed, with an error in a change of 37% (45% among films), against a bar of 15% and 90% for predicting no change", "least_change_taken_as_resolved": "57%"}, "Tauc gap": {"bar": "missed, with an error in a change of 23%, against a bar of 9% and 39% for predicting no change", "least_change_taken_as_resolved": "26%"}, "mean bond length": {"bar": "missed, with an error in a change of 2.7% among films, against a bar of 2% and 22% for predicting no change", "least_change_taken_as_resolved": "4%"}, "mean coordination number": {"bar": "missed, with an error in a change of 13% (15% among films), against a bar of 10% and 69% for predicting no change", "least_change_taken_as_resolved": "17%"}}}, "atoms_in_the_cell": {"Al": 5, "Nb": 2, "O": 66, "Ta": 15, "Ti": 8}, "density_g_per_cm3": 6.256, "youngs_modulus_gpa": 100.924, "mean_coordination": 5.367, "mean_bond_length_angstrom": 1.926, "formation_energy_ev_per_atom": -3.077, "static_dielectric_constant": 20.648, "refractive_index": 2.172, "tauc_gap_ev": 4.435, "bulk_modulus_gpa": 85.775, "shear_modulus_gpa": 38.701, "electronic_dielectric_constant": 4.506, "hse06_gap_between_levels_at_gamma_ev": 4.32, "failures": [], "structure_from_the_learned_potential": {"cubic_cell_side_angstrom": 10.694, "positions_angstrom": {"Al": [[2.119, 0.015, 2.257], [6.946, 6.065, 5.618], [4.48, 5.585, 0.747], [9.164, 3.047, 4.609], [10.623, 1.635, 0.846]], "Nb": [[5.307, 0.197, 3.574], [5.092, 9.664, 8.605]], "O": [[6.829, 0.706, 7.71], [5.43, 6.741, 4.888], [4.73, 9.068, 3.57], [5.288, 8.633, 6.986], [8.758, 10.045, 4.389], [0.245, 2.818, 4.534], [3.115, 4.727, 0.008], [8.787, 2.192, 0.574], [2.26, 1.593, 6.334], [8.534, 4.235, 3.371], [6.083, 2.989, 3.17], [8.527, 10.636, 9.995], [5.204, 5.81, 9.779], [4.075, 0.267, 7.778], [1.393, 10.405, 7.834], [10.138, 6.885, 6.645], [6.729, 8.809, 9.241], [6.44, 3.947, 8.555], [1.276, 4.946, 6.329], [0.67, 5.6, 3.817], [10.596, 8.224, 3.758], [8.701, 1.851, 3.172], [8.243, 6.743, 4.589], [6.693, 4.328, 5.798], [0.129, 9.475, 5.888], [7.795, 6.796, 10.417], [8.306, 9.123, 1.46], [5.029, 2.44, 6.765], [4.086, 7.308, 1.14], [6.269, 0.112, 5.115], [0.325, 3.45, 0.435], [4.033, 2.854, 1.455], [1.784, 0.08, 3.979], [3.858, 6.383, 7.157], [3.119, 3.854, 8.092], [0.351, 3.624, 8.275], [6.327, 2.374, 0.43], [3.839, 8.908, 9.707], [1.67, 1.52, 1.37], [9.714, 8.584, 9.172], [2.218, 3.912, 2.685], [0.036, 1.334, 9.771], [8.374, 2.457, 8.629], [2.915, 9.019, 5.871], [3.409, 1.835, 9.704], [9.018, 4.972, 8.894], [2.899, 7.073, 3.718], [9.474, 0.253, 7.432], [6.727, 0.385, 2.313], [7.118, 6.431, 7.38], [9.705, 6.598, 2.052], [4.093, 1.549, 3.846], [1.96, 8.952, 1.92], [4.708, 5.21, 2.456], [5.788, 0.334, 9.963], [10.32, 0.204, 1.856], [6.608, 7.118, 2.46], [2.219, 6.796, 9.302], [3.445, 3.968, 4.826], [8.101, 8.858, 6.449], [1.135, 9.419, 10.227], [8.127, 1.985, 5.739], [9.306, 4.251, 6.035], [7.46, 4.764, 1.219], [3.895, 0.123, 1.618], [1.415, 6.703, 1.032]], "Ta": [[1.152, 7.17, 2.852], [8.237, 8.635, 10.307], [6.788, 2.91, 6.977], [1.522, 4.155, 4.655], [4.839, 7.235, 2.971], [7.549, 3.077, 1.99], [7.944, 0.049, 6.339], [8.655, 10.613, 2.649], [2.317, 8.144, 0.09], [7.205, 5.648, 9.014], [1.728, 10.434, 5.81], [3.471, 5.499, 8.783], [10.608, 10.351, 8.882], [4.558, 1.381, 0.354], [9.546, 8.106, 5.399]], "Ti": [[9.908, 3.29, 9.483], [4.272, 3.438, 3.298], [8.239, 6.006, 2.606], [7.506, 1.387, 9.849], [10.317, 5.067, 7.155], [3.435, 2.013, 7.616], [4.178, 7.701, 5.979], [2.137, 3.383, 1.014]]}}, "structure_relaxed_by_dft": {"cubic_cell_side_angstrom": 10.589, "positions_angstrom": {"Al": [[1.734, 0.016, 2.124], [7.022, 6.138, 5.57], [4.352, 5.39, 0.86], [9.104, 3.144, 4.807], [10.324, 1.749, 0.994]], "Nb": [[5.526, 0.298, 3.552], [5.177, 9.497, 8.427]], "O": [[6.792, 0.142, 7.84], [5.698, 7.042, 4.831], [5.003, 9.101, 3.052], [5.306, 8.454, 6.921], [8.96, 10.535, 4.502], [0.239, 3.302, 4.483], [2.979, 4.641, 0.024], [8.55, 2.14, 0.301], [2.352, 1.619, 6.165], [8.252, 3.915, 3.463], [6.068, 2.484, 3.267], [8.317, 10.416, 9.971], [5.122, 5.783, 9.851], [4.023, 0.158, 7.735], [1.381, 10.384, 7.629], [9.991, 6.795, 6.845], [6.701, 8.162, 9.254], [6.301, 4.291, 8.337], [1.237, 5.006, 6.428], [0.605, 6.457, 4.347], [10.069, 8.489, 3.284], [9.263, 1.788, 2.576], [8.363, 6.443, 4.458], [6.417, 4.476, 5.567], [0.43, 9.063, 5.704], [8.091, 6.561, 10.49], [8.22, 8.868, 1.573], [5.177, 2.305, 6.823], [3.875, 7.087, 1.262], [6.23, 10.582, 5.161], [0.024, 3.627, 0.456], [3.719, 2.874, 1.625], [1.506, 0.148, 3.865], [3.996, 6.187, 7.028], [3.105, 3.774, 7.954], [0.184, 3.482, 8.245], [6.108, 2.236, 0.52], [3.986, 8.583, 9.583], [1.416, 1.938, 1.653], [9.841, 8.52, 9.308], [1.568, 4.975, 2.548], [0.03, 1.347, 9.799], [7.974, 2.415, 8.451], [3.236, 9.162, 5.568], [3.258, 1.822, 9.522], [8.829, 4.935, 8.845], [3.343, 6.893, 4.158], [9.434, 0.146, 7.427], [7.161, 0.457, 2.402], [7.235, 6.508, 7.27], [9.622, 6.247, 2.03], [4.032, 1.348, 3.857], [1.832, 8.677, 1.978], [4.746, 5.027, 2.534], [5.548, 0.199, 10.034], [10.541, 10.541, 1.532], [6.619, 6.796, 2.371], [2.252, 6.732, 9.077], [3.222, 3.904, 4.587], [8.204, 8.687, 6.012], [1.483, 9.543, 10.105], [8.015, 1.983, 5.707], [8.938, 4.247, 6.217], [7.405, 4.417, 1.258], [3.411, 0.123, 1.4], [1.108, 6.734, 0.643]], "Ta": [[0.67, 7.107, 2.462], [8.27, 8.448, 10.33], [6.78, 3.186, 6.851], [1.49, 4.646, 4.629], [4.859, 7.198, 2.994], [7.551, 2.684, 1.993], [7.981, 10.56, 6.285], [9.027, 10.242, 2.687], [2.422, 8.046, 0.04], [7.016, 5.97, 8.997], [1.858, 10.363, 5.651], [3.495, 5.413, 8.669], [0.069, 10.29, 8.901], [4.273, 1.401, 0.362], [9.743, 7.772, 5.284]], "Ti": [[9.504, 3.283, 9.419], [4.349, 3.229, 3.316], [8.042, 5.663, 2.573], [7.215, 1.189, 9.693], [10.138, 5.007, 7.299], [3.448, 1.952, 7.517], [4.142, 7.528, 5.815], [1.715, 3.737, 1.166]]}}, "run_times": ["melt and quench on the learned potential PET-MAD-S 1.6 (with VASP's single points, to correct its pressure), 6 runs (96 to 100 atoms): 4,175 to 8,660 s each on 4 vCPUs (AMD EPYC, Intel Xeon).", "r²SCAN+rVV10 relaxation in VASP, 6 runs (96 to 100 atoms): 263 to 3,055 s each on 16 vCPUs (AMD EPYC, Intel Xeon).", "r²SCAN response to a field in VASP, 4 runs (96 to 99 atoms): 1,265 to 3,297 s each on 16 vCPUs (AMD EPYC).", "r²SCAN+rVV10 force constants in VASP, 4 runs (96 to 99 atoms): 467 to 2,659 s each on 16 vCPUs (AMD EPYC, Intel Xeon).", "r²SCAN+rVV10 elastic constants in VASP, 6 runs (96 to 100 atoms): 1,134 to 1,541 s each on 16 vCPUs (AMD EPYC, Intel Xeon).", "HSE06 levels in VASP, 4 runs (96 to 99 atoms): 194 to 365 s each on 16 vCPUs (AMD EPYC).", "r²SCAN optical spectrum in VASP, 4 runs (96 to 99 atoms): 486 to 963 s each on 16 vCPUs (AMD EPYC, Intel Xeon).", "r²SCAN response to a field in VASP (again, by damped steps, as the Born charges had missed their sum rule) (99 atoms): 2,864 s on 16 vCPUs (AMD EPYC)."]}